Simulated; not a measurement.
{"formula": "Zn3In2Te6", "space_group": "R3", "property": "lattice thermal conductivity", "of": {"temperature_K": 600}, "method": {"name": "the phonons' Boltzmann equation with three-phonon, four-phonon and isotope scattering, and wave-like tunnelling between branches, on forces from r²SCAN+rVV10", "program": "The DFT code, phono3py 4.13 and FourPhonon 1.3, with our own scripts for the force constants", "known_error": "In our test of r²SCAN near 300 K on 44 crystals that are bonded in three dimensions, it lay typically 13% above single crystals' measured values and 50% above polycrystals', and one in ten was off by a factor of 2."}, "notes": ["The crystal is taken as perfectly ordered, and any mixing of its elements on one kind of site, as in a solid solution, would usually lower the conductivity, and greatly if their masses differ widely.", "The conductivity is a mean over directions, for the perfect lattice as it is at 0 K, whether or not that survives to this temperature.", "The force constants were fitted to the forces in 128 randomly displaced supercells, with Born charges found by perturbation theory with r²SCAN.", "The strongest bonds set the cubic forces' share, which says little of a loosely held atom.", "The carriers' medians are weighted by the heat that each mode carries, and that of the free path needn't be the product of the other two. These medians follow whichever modes still carry the heat, so more scattering can raise them.", "Branches are counted from the lowest at each wavevector.", "The phonons' mesh has 729 wavevectors, and a listed mode's share of the heat is that of all its equivalent wavevectors together. The modes nearest Γ also stand for the longer waves that the mesh misses, so their shares, and those of the lowest frequencies, depend on the mesh. The four-phonon rates are sampled at random, so the lifetime and share of a mode that is scattered mostly that way can be far off.", "Tunnelling between branches is in the conductivity, and is left out of the shares of the heat and of the medians.", "An element's sites are numbered in the order in which the structure lists them.", "Wavevectors q are in the reciprocal axes of the conventional cell.", "The values leave out spin–orbit coupling.", "The remaining notes are on the crystal's structure and ground state.", "The gap in r²SCAN+rVV10 is typically 20 to 30% too narrow, by our tests.", "With spin–orbit coupling a gap in r²SCAN+rVV10 is usually too narrow, so it needn't be nearer the real one than the gap without."], "values": {"conductivity_W_per_m_K": 1.6, "conductivity_by_axis_W_per_m_K": {"a": 1.6, "b": 1.6, "c": 1.5}, "isotopically_pure_conductivity_W_per_m_K": 1.6, "conductivity_in_100_nm_grains_W_per_m_K": 1.0, "conductivity_by_axis_within_one_100_nm_grain_W_per_m_K": {"a": 1.1, "b": 1.1, "c": 0.95}, "frequency_below_which_heat_is_carried_in_100_nm_grains_cm-1": {"50%": 32, "90%": 58}, "percent_of_heat_by_the_lowest_three_branches_in_100_nm_grains": 74, "lattice_thermal_diffusivity_mm2_per_s": 1.2, "isochoric_heat_capacity_MJ_per_m3_K": 1.3, "heat_carriers": {"median_free_path_nm": 45, "median_speed_km_per_s": 1.6, "median_lifetime_ps": 27, "percent_of_heat_capacity_that_carries_half_the_heat": 0.72}, "frequency_below_which_heat_is_carried_cm-1": {"50%": 24, "90%": 51}, "percent_of_heat_by_frequency_cm-1": {"0 to 10": 8, "10 to 20": 26, "20 to 30": 26, "30 to 40": 22, "40 to 50": 7, "50 to 60": 4, "60 to 70": 2, "over 70": 4}, "percent_of_heat_by_branch": {"1": 31, "2": 31, "3": 21, "4": 4, "5": 2, "6": 2, "7 to 33": 9}, "modes_that_carry_the_most_heat": [{"branch": 1, "at": "q = (1/9, 0, 0)", "equivalent_wavevectors": 6, "frequency_cm-1": 9, "speed_km_per_s": 1.7, "lifetime_ps": 140, "percent_of_heat": 4.7}, {"branch": 3, "at": "q = (1/9, 0, 0)", "equivalent_wavevectors": 6, "frequency_cm-1": 19, "speed_km_per_s": 3.2, "lifetime_ps": 38, "percent_of_heat": 4.6}, {"branch": 2, "at": "q = (1/9, 0, 0)", "equivalent_wavevectors": 6, "frequency_cm-1": 11, "speed_km_per_s": 1.8, "lifetime_ps": 110, "percent_of_heat": 4.4}, {"branch": 3, "at": "q = (1/9, 0, 1/3)", "equivalent_wavevectors": 6, "frequency_cm-1": 24, "speed_km_per_s": 3.0, "lifetime_ps": 33, "percent_of_heat": 3.1}, {"branch": 3, "at": "q = (0, 1/9, 1/3)", "equivalent_wavevectors": 6, "frequency_cm-1": 24, "speed_km_per_s": 3.0, "lifetime_ps": 32, "percent_of_heat": 3.0}, {"branch": 3, "at": "q = (0, 0, 1/3)", "equivalent_wavevectors": 2, "frequency_cm-1": 19, "speed_km_per_s": 3.7, "lifetime_ps": 44, "percent_of_heat": 2.4}, {"branch": 2, "at": "q = (0, 1/9, 1/3)", "equivalent_wavevectors": 6, "frequency_cm-1": 16, "speed_km_per_s": 2.1, "lifetime_ps": 48, "percent_of_heat": 2.2}, {"branch": 2, "at": "q = (1/9, 0, 1/3)", "equivalent_wavevectors": 6, "frequency_cm-1": 16, "speed_km_per_s": 2.1, "lifetime_ps": 47, "percent_of_heat": 2.1}], "heat_capacity_weighted_anharmonic_linewidth_percent_of_frequency": 3.8, "that_linewidth_without_four_phonon_scattering_percent": 2.2, "cubic_forces_at_classical_thermal_displacements_percent_of_harmonic": 29, "four_phonon_percent_of_heat_carrying_phonons_scattering": 18, "tunnelling_percent_of_conductivity": 7}, "structure": {"cell": {"a": 7.488, "c": 21.419}, "sites": [["Zn", "9b", 0.0026, 0.3141, 0], ["In", "3a", 0, 0, 0.1635], ["In", "3a", 0, 0, 0.4965], ["Te", "3a", 0, 0, 0.2959], ["Te", "3a", 0, 0, 0.6279], ["Te", "3a", 0, 0, 0.949], ["Te", "9b", 0.0006, 0.296, 0.7892]], "relaxed_in": "r²SCAN+rVV10", "starting_structure": "a calculated one, made by putting other elements into a structure from the Materials Project or the Crystallography Open Database and relaxing it with the learned potential PET-OMat"}, "ground_state": {"method": "r²SCAN+rVV10", "program": "dft", "energy_above_hull_meV_per_atom": 19, "magnetic_order": "none"}, "notes_on_the_results": {"notes": ["The conductivity would be 22% higher without four-phonon scattering, and 1% lower in the relaxation-time approximation.", "Our own correction for the longest sound waves, which phono3py's mesh samples poorly, gives 14% of the conductivity.", "The grains' walls are taken to scatter every phonon. The conductivity in grains includes 0.11 W/(m K) of tunnelling, which was calculated again with the walls' scattering added to the modes' widths. The values by axis within one grain include tunnelling.", "Tunnelling isn't calculated again for the mean values without four-phonon scattering and with one isotope of each element, but is held at 0.11 W/(m K).", "By the fitted force constants, the lowest optical mode at Γ is 36 cm⁻¹, moving the atoms mostly perpendicular to c, with 60% of its kinetic energy on Te (30% on Te4 and 15% on Te3), 21% on In (11% on In1) and 19% on Zn; and the lowest mode of the waves that double the cell, at q = (0, 0, 3/2), is 27 cm⁻¹, moving the atoms mostly perpendicular to c, with 64% of its kinetic energy on Te (34% on Te4 and 13% on Te3), 18% on Zn and 18% on In. Under 40 cm⁻¹ the fit can be off by tens of cm⁻¹, and can hide a weak instability. A mode can be low because its atoms are heavy, so these shares needn't show which atom is held most loosely.", "A separate calculation of its harmonic spectrum, by frozen waves, found no imaginary mode at its own wavevectors."]}, "run_times": {"this_property": ["Drawing of randomly displaced supercells: 1 s on 4 vCPUs (Intel Xeon).", "r²SCAN+rVV10 single point, 70 runs: from 11 s (33 atoms, 6 k-points) to 9.2 min (55 atoms, 12 k-points) on 4 vCPUs, summing to 73 min.", "r²SCAN+rVV10 single point, 58 runs: from 5 s (33 atoms, 6 k-points) to 45 s (44 atoms, 9 k-points) on 16 vCPUs, summing to 16 min.", "r²SCAN+rVV10 single point, 4 runs: from 3 s (55 atoms, 2×2×2 k-mesh) to 4 s (55 atoms, 9 k-points) on one H100 GPU, summing to 13 s.", "r²SCAN DFPT permittivity and Born charges with their ground state (11 atoms, 81 k-points, 576-point k-mesh for the density and further k-points of its own for the field's response): 2.2 min on 16 vCPUs (Intel Xeon).", "phono3py and FourPhonon, phonon Boltzmann transport with three-phonon scattering and randomly sampled four-phonon processes, after a fit of force constants to given forces (11 atoms, 729 three-phonon q-points): 3.9 min on 16 vCPUs (Intel Xeon).", "Together these used 11 vCPU-hours and 13 s of an H100."]}}